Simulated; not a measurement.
{"formula": "C9H14AgN5S3", "space_group": "P6_3/m", "property": "Bader charges", "method": {"name": "r²SCAN+rVV10, with Bader's analysis of the density", "program": "our DFT code", "known_error": "In our tests on over 100 crystals, our DFT code's and VASP's mean charges of an element differed by 0.01 e in the median, and by about 0.3 e at most, in perchlorates, where our DFT code's match a calculation with all the electrons."}, "notes": ["Sites are numbered by element in the order of the structure's list, and are given only where an element's atoms differ by 0.05 e or more.", "A Bader charge is not an oxidation state: in a salt it's usually smaller, and in an alloy it also counts how the atoms share the space.", "Our own script averages the atoms' charges, and gives any maximum of the density on a bond between two like atoms of a non-metal or metalloid to those atoms.", "The remaining notes are on the crystal's structure and ground state.", "r²SCAN+rVV10 puts Cu's and Ag's filled d levels too high, so such a compound's gap is typically 0.6 to 1.1 eV too narrow, and can close."], "structure": {"cell": {"a": 10.066, "c": 7.117}, "sites": [["Ag", "2b", 0, 0, 0], ["C", "6h", 0.1767, 0.3563, 0.25], ["C", "12i", 0.1761, 0.6236, 0.6425], ["N", "4f", "1/3", "2/3", 0.5752], ["N", "6h", 0.1549, 0.4607, 0.25], ["H", "4f", "1/3", "2/3", 0.0699], ["H", "12i", 0.0984, 0.5102, 0.5866], ["H", "12i", 0.148, 0.7066, 0.5847], ["S", "6h", 0.0027, 0.7903, 0.25]], "relaxed_in": "r²SCAN+rVV10", "starting_structure": "a measured one from the Crystallography Open Database"}, "values": {"mean_charges_e": {"Ag": 0.5, "C": 0.35, "N": -1.25, "H": 0.16, "S": 0.14}, "charges_of_unlike_sites_e": {"C1": 0.52, "C2": 0.27, "N1": -1.07, "N2": -1.38, "H1": 0.51, "H2": 0.1, "H3": 0.09}, "mean_basin_volumes_Å3": {"Ag": 19.6, "C": 8.6, "N": 14.6, "H": 4.7, "S": 25.4}}, "ground_state": {"method": "r²SCAN+rVV10", "program": "our DFT code", "energy_above_hull_meV_per_atom": 196, "magnetic_order": "none"}, "run_times": {"this_property": ["Our DFT code, r²SCAN+rVV10 single point with Bader charges (64 atoms, 96 k-points): 34 s on 16 vCPUs (AMD EPYC)."]}}